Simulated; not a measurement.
{"subject": "A step of wet etching: the Si–O bond of Si(OH)₃–OGe(OH)₃, attacked in water by water, helped by H₃PO₄, with 3 further water molecules", "context": "The cluster is a free molecule that stands for one site of SiGe's oxide, with no lattice to hold it. The etchant is met in hot phosphoric acid. Clusters and etchants are crossed systematically, so this needn't be a workable etch, and one step's rate isn't a film's etch rate.", "cluster_smiles": "[OH][Ge]([OH])([OH])[O:2][Si:1](O)(O)O", "etchant_smiles": "[OH2:3].OP(O)(O)=O", "numbered_atoms": "1 is the centre, 2 leaves it, and 3 or an atom like it attacks. Protons on N, O, S and halogens are free to move, so the names are of the starting forms.", "total_charge": 0, "method": {"search": "A learned potential (OrbMol-v2), with a correction for the solvent that we fitted to DFT, searched at random for the complexes, intermediates and saddles, with protons passing directly or by way of the other molecules. It kept only paths on which the named etchant breaks the named bond, though a water may bind the centre too, and which leave the cluster's other bonds whole. So an attack by another of the molecules, on another bond or on a capping group may be faster. Most of that search ran on a quicker network that we taught to copy the potential, which then refined the lowest. All structures are closed shells, so no path by way of radicals, or of the solid's own electrons and holes, was searched.", "structures_and_vibrations": "B3LYP-D4 in PySCF, in a C-PCM continuum of water with SMD's radii (but at least 2 Å for metals), then converged the lowest candidates, followed each saddle downhill to both its ends by relaxations in short steps, and gave the vibrations, by differences of its forces. Its basis is def2-SVP on H to F, and def2-TZVP on heavier atoms without the main groups' f functions, with diffuse functions on N, chalcogens and halogens. Every structure, vibration and energy here is from DFT or beyond. ", "energies": "Final energies are single points by PySCF, in the def2-TZVPD basis with density fitting, in SMD's continuum of water at 25 °C, with SMD18's radii for Br and I and at least 2 Å for each metal. Elements past Kr have def2's scalar-relativistic core potentials, and there is no other relativity, no spin–orbit coupling and no counterpoise correction. The second continuum is C-PCM, with 1.2 times the van der Waals radii (1.32 Å for H, and at least 2.4 Å for metals) and no surface tensions. The values in a vacuum are on the same structures. There most ions with two or more negative charges don't bind their last electrons, which only the basis holds in. CCSD(T) is a composite estimate of its basis limit in a vacuum, with ωB97M-V's solvation energy added: Hartree–Fock in quadruple zeta, MP2's correlation extrapolated from triple and quadruple zeta (both by PySCF), and Psi4's DLPNO-CCSD(T) less its local MP2 in triple zeta, with its normal cut-offs, but for a tight one on pairs and looser ones on triples. The bases are jun-cc-pV(n+d)Z for H, B to F and Al to Cl, cc-pwCVnZ for the d block, and aug-cc-pwCVnZ less its highest diffuse shell for the heavier p block, with core potentials from Cu on. The d block's outer cores and the heavier p block's d shells are correlated, and other cores are frozen. On 14 small reactions of ours, the local approximation was 0.014 eV (0.6% of their mean size) from canonical CCSD(T) on average, and at most 0.04 eV (3%), and bound every complex a little too weakly.", "charges_and_bond_orders": "Charges, Wiberg's bond orders (both in intrinsic atomic orbitals) and frontier levels are ωB97M-V's in SMD. Atoms are numbered by their lines in that point's own structure, and angles are in degrees.", "free_energies": "A free energy adds to each method's energy the zero-point and thermal terms of a rigid rotor and harmonic oscillator, with Grimme's free-rotor entropy for soft modes, at 1 mol/L. Each state is the lowest arrangement that was found for it, with no symmetry number or entropy of conformers, so values are for one bond. Changes of conformer and of hydrogen bonds, the moves of protons away from an intermediate's centre or within the reactants' and products' complexes, and a metal's uptake of water are all taken to be fast.", "barriers_and_rates": "The barrier is the largest rise in free energy along the path, from the separate reactants, their complex, or any intermediate that is reached before that rise's top. B3LYP-D4, with estimated thermal terms, judges which minima off the path are so reached. But where such a minimum seemed deep enough to raise the barrier, and its way in lay within about 30 kJ/mol of that top, ωB97M-V at 25 °C settles it for all methods. Every method's barrier is along the path that is lowest by ωB97M-V, which needn't be its own lowest. Rates are Eyring's, with no tunnelling or recrossing. The continuum is that of pure water at 25 °C at every temperature, which is a rough stand-in for a hot or concentrated bath, and its own entropy is counted in the energy. Bringing molecules together costs a gas's entropy here, so a barrier from the separate reactants probably grows too fast with temperature, by roughly 15 kJ/mol in 100 K, and these rates give no reliable activation energy."}, "known_errors": "These calculations missed their check against measurements, in every method. On 31 measured rates of molecules in water, ωB97M-V's barriers are 13 kJ/mol (17%) off on average, which is over a hundredfold in rate. It orders 49 of 53 clearly different pairs of molecules' rates rightly, but its differences are about as far off as the measured ones are large. Against 19 etch rates of Si, Ge and their compounds, each taken as one site's barrier, it's 27 kJ/mol (30%) off, and orders only 16 of 21 clear pairs rightly, so it doesn't predict selectivities. Its 22 activation energies are 30 kJ/mol (51%) too low on average. No molecule tested an oxidation, fluoride's attack on Si, or any bond of Si or Ge but Si–O, and nothing tested HfO₂, ZrO₂, a low-k film or any III–V compound but AlN. For Si–O bonds, ωB97M-V's barriers are 13 kJ/mol (19%) too high on average for four methylsiloxanes with H₃O⁺ and OH⁻, but 30 (30%) too low against six etch rates of silica. Water's own path also runs in such a bath, so a barrier above water's doesn't mean that this etchant slows the step. In our own tests, three new searches in place of the one, with an earlier and less thorough way of following them up, moved 102 barriers by 4 kJ/mol (6%) on average, 13 of them by over 10, and by at most 26. Converging and vibrating the structures again in a triple-zeta basis on every atom moved 21 smaller cases' barriers by 1.2 kJ/mol (1.4%) on average, and by at most 4. The forces leave out the grid's response. Adding it, on a finer grid, moved 34 structures' free energies by 0.3 kJ/mol on average (0.4% of a typical barrier), and by at most 3.", "separate_reactants": {"about": "The zero of every level is the cluster alone at 1 mol/L, and the etchant together with its waters at 1 mol/L, each in the continuum.", "cluster": {"centre": "Si2", "centre's_charge": 1.96, "centre's_neighbours": [{"atoms": "Si2–O5", "group": "O(Ge), which leaves", "length_ang": 1.628, "bond_order": 0.73, "charge": -0.99, "hydrogen_bonds_accepted": 0}, {"atoms": "Si2–O1", "group": "OH", "length_ang": 1.63, "bond_order": 0.76, "charge": -0.91, "hydrogen_bonds_accepted": 0, "angle_from_the_leaving_atom": 112}, {"atoms": "Si2–O3", "group": "OH", "length_ang": 1.63, "bond_order": 0.76, "charge": -0.91, "hydrogen_bonds_accepted": 0, "angle_from_the_leaving_atom": 112}, {"atoms": "Si2–O4", "group": "OH", "length_ang": 1.644, "bond_order": 0.72, "charge": -0.9, "hydrogen_bonds_accepted": 1, "angle_from_the_leaving_atom": 104}], "highest_filled_eV": -11.468, "lowest_empty_eV": 0.37}, "etchant_with_its_waters": {"molecules": "H₃PO₄ + 4 H₂O", "highest_filled_eV": -11.133}}, "mechanism": "associative: the centre takes a new group, and the bond breaks afterwards", "lowest_path_found": [{"point": "the reactants' complex", "molecules": "GeSiH₆O₇ + H₂PO₄⁻ + H₃O⁺ + 3 H₂O", "free_energy_at_25_C_kJ_per_mol": {"PBE0-D3(BJ)": 4.4, "r²SCAN-D4": 0.2, "LC-ωPBE-D3(BJ)": 16.6, "ωB97M-V in C-PCM": 29.7}, "energy_without_thermal_terms_by_ωB97M-V_kJ_per_mol": -66.6, "centre": "Si6", "centre's_charge": 1.94, "centre's_neighbours": [{"atoms": "Si6–O5", "group": "O(Ge), which leaves", "length_ang": 1.628, "bond_order": 0.73, "charge": -0.98, "hydrogen_bonds_accepted": 0}, {"atoms": "Si6–O7", "group": "OH", "length_ang": 1.638, "bond_order": 0.74, "charge": -0.91, "hydrogen_bonds_accepted": 1, "angle_from_the_leaving_atom": 110}, {"atoms": "Si6–O8", "group": "OH", "length_ang": 1.63, "bond_order": 0.75, "charge": -0.91, "hydrogen_bonds_accepted": 1, "angle_from_the_leaving_atom": 113}, {"atoms": "Si6–O9", "group": "OH", "length_ang": 1.635, "bond_order": 0.75, "charge": -0.91, "hydrogen_bonds_accepted": 0, "angle_from_the_leaving_atom": 109}]}, {"point": "saddle 1", "what": "Between the two ends of its descents, Si6–O17 forms.", "unstable_mode_per_cm": "156i", "that_mode_mostly_changes": ["Si6–O17"], "free_energy_at_25_C_kJ_per_mol": {"ωB97M-V": 58.6, "PBE0-D3(BJ)": 58.7, "r²SCAN-D4": 53.6, "LC-ωPBE-D3(BJ)": 63.4, "ωB97M-V in C-PCM": 53.2}, "energy_without_thermal_terms_by_ωB97M-V_kJ_per_mol": -25.0, "note": "By ωB97M-V, with the thermal terms, it lies under a neighbouring minimum, and so is no barrier from that side.", "centre": "Si6", "centre's_charge": 1.9, "centre's_neighbours": [{"atoms": "Si6–O5", "group": "O(Ge), which leaves", "length_ang": 1.623, "bond_order": 0.73, "charge": -0.98, "hydrogen_bonds_accepted": 0}, {"atoms": "Si6–O7", "group": "OH", "length_ang": 1.673, "bond_order": 0.68, "charge": -0.86, "hydrogen_bonds_accepted": 1, "angle_from_the_leaving_atom": 110}, {"atoms": "Si6–O8", "group": "OH", "length_ang": 1.65, "bond_order": 0.75, "charge": -0.9, "hydrogen_bonds_accepted": 0, "angle_from_the_leaving_atom": 121}, {"atoms": "Si6–O9", "group": "OH", "length_ang": 1.695, "bond_order": 0.65, "charge": -0.89, "hydrogen_bonds_accepted": 1, "angle_from_the_leaving_atom": 98}, {"atoms": "Si6–O17", "group": "OH₂", "length_ang": 2.264, "bond_order": 0.22, "charge": -0.74, "hydrogen_bonds_accepted": 0, "angle_from_the_leaving_atom": 85}]}, {"point": "intermediate 1", "what": "an adduct", "molecules": "GeSiH₈O₈ + H₃PO₄ + 3 H₂O", "free_energy_at_25_C_kJ_per_mol": {"ωB97M-V": 59.5, "PBE0-D3(BJ)": 57.8, "r²SCAN-D4": 52.3, "LC-ωPBE-D3(BJ)": 61.7, "ωB97M-V in C-PCM": 54.8}, "energy_without_thermal_terms_by_ωB97M-V_kJ_per_mol": -29.2, "centre": "Si6", "centre's_charge": 1.88, "centre's_neighbours": [{"atoms": "Si6–O5", "group": "O(Ge), which leaves", "length_ang": 1.641, "bond_order": 0.7, "charge": -0.98, "hydrogen_bonds_accepted": 0}, {"atoms": "Si6–O7", "group": "OH", "length_ang": 1.689, "bond_order": 0.66, "charge": -0.87, "hydrogen_bonds_accepted": 1, "angle_from_the_leaving_atom": 111}, {"atoms": "Si6–O8", "group": "OH", "length_ang": 1.664, "bond_order": 0.73, "charge": -0.91, "hydrogen_bonds_accepted": 0, "angle_from_the_leaving_atom": 123}, {"atoms": "Si6–O9", "group": "OH", "length_ang": 1.728, "bond_order": 0.61, "charge": -0.9, "hydrogen_bonds_accepted": 1, "angle_from_the_leaving_atom": 94}, {"atoms": "Si6–O17", "group": "OH₂", "length_ang": 1.986, "bond_order": 0.35, "charge": -0.71, "hydrogen_bonds_accepted": 0, "angle_from_the_leaving_atom": 89}]}, {"point": "saddle 2", "what": "Between the two ends of its descents, H25 moves from O10 to O16 and H30 moves from O16 to O18.", "unstable_mode_per_cm": "323i", "that_mode_mostly_changes": ["O18–H30", "O16–H30"], "free_energy_at_25_C_kJ_per_mol": {"ωB97M-V": 72.4, "PBE0-D3(BJ)": 66.0, "r²SCAN-D4": 55.7, "LC-ωPBE-D3(BJ)": 67.7, "ωB97M-V in C-PCM": 79.7}, "energy_without_thermal_terms_by_ωB97M-V_kJ_per_mol": -1.2, "centre": "Si6", "centre's_charge": 1.86, "centre's_neighbours": [{"atoms": "Si6–O5", "group": "O(Ge), which leaves", "length_ang": 1.798, "bond_order": 0.5, "charge": -0.94, "hydrogen_bonds_accepted": 1}, {"atoms": "Si6–O7", "group": "OH", "length_ang": 1.699, "bond_order": 0.64, "charge": -0.85, "hydrogen_bonds_accepted": 1, "angle_from_the_leaving_atom": 88}, {"atoms": "Si6–O8", "group": "OH", "length_ang": 1.671, "bond_order": 0.71, "charge": -0.9, "hydrogen_bonds_accepted": 0, "angle_from_the_leaving_atom": 90}, {"atoms": "Si6–O9", "group": "OH", "length_ang": 1.69, "bond_order": 0.67, "charge": -0.89, "hydrogen_bonds_accepted": 1, "angle_from_the_leaving_atom": 89}, {"atoms": "Si6–O10", "group": "OH", "length_ang": 1.78, "bond_order": 0.55, "charge": -0.87, "hydrogen_bonds_accepted": 1, "angle_from_the_leaving_atom": 176}], "other_changing_bonds": [{"atoms": "O10–H25", "length_ang": 1.511, "bond_order": 0.2}, {"atoms": "O16–H25", "length_ang": 1.04, "bond_order": 0.63}, {"atoms": "O16–H30", "length_ang": 1.145, "bond_order": 0.48}, {"atoms": "O18–H30", "length_ang": 1.286, "bond_order": 0.35}]}, {"point": "intermediate 2", "what": "an adduct", "molecules": "GeSiH₇O₈⁻ + H₃PO₄ + H₃O⁺ + 2 H₂O", "free_energy_at_25_C_kJ_per_mol": {"ωB97M-V": 69.0, "PBE0-D3(BJ)": 64.2, "r²SCAN-D4": 58.3, "LC-ωPBE-D3(BJ)": 65.5, "ωB97M-V in C-PCM": 71.9}, "energy_without_thermal_terms_by_ωB97M-V_kJ_per_mol": -10.9, "centre": "Si6", "centre's_charge": 1.87, "centre's_neighbours": [{"atoms": "Si6–O5", "group": "O(Ge), which leaves", "length_ang": 1.799, "bond_order": 0.48, "charge": -0.93, "hydrogen_bonds_accepted": 1}, {"atoms": "Si6–O7", "group": "OH", "length_ang": 1.734, "bond_order": 0.62, "charge": -0.95, "hydrogen_bonds_accepted": 0, "angle_from_the_leaving_atom": 177}, {"atoms": "Si6–O8", "group": "OH", "length_ang": 1.692, "bond_order": 0.67, "charge": -0.89, "hydrogen_bonds_accepted": 0, "angle_from_the_leaving_atom": 86}, {"atoms": "Si6–O9", "group": "OH", "length_ang": 1.7, "bond_order": 0.64, "charge": -0.85, "hydrogen_bonds_accepted": 1, "angle_from_the_leaving_atom": 86}, {"atoms": "Si6–O10", "group": "OH", "length_ang": 1.697, "bond_order": 0.64, "charge": -0.85, "hydrogen_bonds_accepted": 1, "angle_from_the_leaving_atom": 88}]}, {"point": "saddle 3", "what": "Between the two ends of its descents, H28 moves from O13 to O5.", "unstable_mode_per_cm": "617i", "that_mode_mostly_changes": ["O5–H28", "O13–H28"], "free_energy_at_25_C_kJ_per_mol": {"ωB97M-V": 69.8, "PBE0-D3(BJ)": 62.1, "r²SCAN-D4": 54.0, "LC-ωPBE-D3(BJ)": 65.0, "ωB97M-V in C-PCM": 71.9}, "energy_without_thermal_terms_by_ωB97M-V_kJ_per_mol": -1.8, "centre": "Si6", "centre's_charge": 1.88, "centre's_neighbours": [{"atoms": "Si6–O5", "group": "O(Ge), which leaves", "length_ang": 1.868, "bond_order": 0.43, "charge": -0.88, "hydrogen_bonds_accepted": 1}, {"atoms": "Si6–O7", "group": "OH", "length_ang": 1.684, "bond_order": 0.67, "charge": -0.88, "hydrogen_bonds_accepted": 1, "angle_from_the_leaving_atom": 88}, {"atoms": "Si6–O8", "group": "OH", "length_ang": 1.686, "bond_order": 0.67, "charge": -0.88, "hydrogen_bonds_accepted": 0, "angle_from_the_leaving_atom": 84}, {"atoms": "Si6–O9", "group": "OH", "length_ang": 1.716, "bond_order": 0.64, "charge": -0.95, "hydrogen_bonds_accepted": 0, "angle_from_the_leaving_atom": 177}, {"atoms": "Si6–O10", "group": "OH", "length_ang": 1.691, "bond_order": 0.65, "charge": -0.86, "hydrogen_bonds_accepted": 1, "angle_from_the_leaving_atom": 86}], "other_changing_bonds": [{"atoms": "O5–H28", "length_ang": 1.25, "bond_order": 0.37}, {"atoms": "O13–H28", "length_ang": 1.168, "bond_order": 0.46}]}, {"point": "intermediate 3", "what": "an adduct", "molecules": "GeSiH₈O₈ + H₂PO₄⁻ + H₃O⁺ + 2 H₂O", "free_energy_at_25_C_kJ_per_mol": {"ωB97M-V": 66.2, "PBE0-D3(BJ)": 62.1, "r²SCAN-D4": 56.5, "LC-ωPBE-D3(BJ)": 64.1, "ωB97M-V in C-PCM": 70.8}, "energy_without_thermal_terms_by_ωB97M-V_kJ_per_mol": -11.6, "centre": "Si6", "centre's_charge": 1.89, "centre's_neighbours": [{"atoms": "Si6–O5", "group": "OH(Ge), which leaves", "length_ang": 2.003, "bond_order": 0.32, "charge": -0.81, "hydrogen_bonds_accepted": 0}, {"atoms": "Si6–O7", "group": "OH", "length_ang": 1.669, "bond_order": 0.69, "charge": -0.88, "hydrogen_bonds_accepted": 1, "angle_from_the_leaving_atom": 86}, {"atoms": "Si6–O8", "group": "OH", "length_ang": 1.674, "bond_order": 0.68, "charge": -0.88, "hydrogen_bonds_accepted": 0, "angle_from_the_leaving_atom": 79}, {"atoms": "Si6–O9", "group": "OH", "length_ang": 1.692, "bond_order": 0.67, "charge": -0.94, "hydrogen_bonds_accepted": 0, "angle_from_the_leaving_atom": 178}, {"atoms": "Si6–O10", "group": "OH", "length_ang": 1.674, "bond_order": 0.68, "charge": -0.86, "hydrogen_bonds_accepted": 1, "angle_from_the_leaving_atom": 84}]}, {"point": "saddle 4", "what": "Between the two ends of its descents, Si6–O5 breaks.", "unstable_mode_per_cm": "120i", "that_mode_mostly_changes": ["O5–Si6"], "free_energy_at_25_C_kJ_per_mol": {"ωB97M-V": 74.9, "PBE0-D3(BJ)": 75.5, "r²SCAN-D4": 67.0, "LC-ωPBE-D3(BJ)": 76.3, "ωB97M-V in C-PCM": 85.0}, "energy_without_thermal_terms_by_ωB97M-V_kJ_per_mol": -6.2, "centre": "Si6", "centre's_charge": 1.89, "centre's_neighbours": [{"atoms": "Si6–O5", "group": "OH(Ge), which leaves", "length_ang": 2.218, "bond_order": 0.22, "charge": -0.82, "hydrogen_bonds_accepted": 0}, {"atoms": "Si6–O7", "group": "OH", "length_ang": 1.673, "bond_order": 0.68, "charge": -0.86, "hydrogen_bonds_accepted": 1, "angle_from_the_leaving_atom": 81}, {"atoms": "Si6–O8", "group": "OH", "length_ang": 1.652, "bond_order": 0.72, "charge": -0.89, "hydrogen_bonds_accepted": 0, "angle_from_the_leaving_atom": 79}, {"atoms": "Si6–O9", "group": "OH", "length_ang": 1.644, "bond_order": 0.75, "charge": -0.91, "hydrogen_bonds_accepted": 0, "angle_from_the_leaving_atom": 81}, {"atoms": "Si6–O10", "group": "OH", "length_ang": 1.687, "bond_order": 0.67, "charge": -0.9, "hydrogen_bonds_accepted": 1, "angle_from_the_leaving_atom": 175}]}, {"point": "the products' complex", "molecules": "GeH₄O₄ + SiH₄O₄ + H₃PO₄ + 3 H₂O", "free_energy_at_25_C_kJ_per_mol": {"ωB97M-V": 19.9, "PBE0-D3(BJ)": 9.3, "r²SCAN-D4": 9.1, "LC-ωPBE-D3(BJ)": 19.0, "ωB97M-V in C-PCM": 27.2}, "energy_without_thermal_terms_by_ωB97M-V_kJ_per_mol": -52.6, "centre": "Si6", "centre's_charge": 1.95, "centre's_neighbours": [{"atoms": "Si6–O5", "group": "OH(Ge), which leaves", "length_ang": 3.672, "bond_order": 0, "charge": -0.84, "hydrogen_bonds_accepted": 1}, {"atoms": "Si6–O7", "group": "OH", "length_ang": 1.641, "bond_order": 0.72, "charge": -0.9, "hydrogen_bonds_accepted": 1}, {"atoms": "Si6–O8", "group": "OH", "length_ang": 1.631, "bond_order": 0.76, "charge": -0.91, "hydrogen_bonds_accepted": 0}, {"atoms": "Si6–O9", "group": "OH", "length_ang": 1.625, "bond_order": 0.78, "charge": -0.93, "hydrogen_bonds_accepted": 0}, {"atoms": "Si6–O18", "group": "OH", "length_ang": 1.645, "bond_order": 0.72, "charge": -0.9, "hydrogen_bonds_accepted": 1}], "imaginary_modes_counted_as_real_per_cm": ["37i"]}], "barrier": {"at_25_C_kJ_per_mol": {"ωB97M-V": 74.9, "PBE0-D3(BJ)": 75.5, "r²SCAN-D4": 67.0, "LC-ωPBE-D3(BJ)": 76.3, "ωB97M-V in C-PCM": 85.0}, "range_over_the_methods_kJ_per_mol": 18.0, "that_range_as_percent_of_ωB97M-V's_barrier": 24, "by_ωB97M-V_it_runs": "from the separate reactants to saddle 4", "its_parts_by_ωB97M-V_kJ_per_mol": {"energy_in_a_vacuum": -48.6, "the_continuum": 42.4, "zero_point_energy": 15.5, "thermal_enthalpy": -6.6, "minus_T_times_entropy": 72.2}, "the_same_rise_by_the_structures'_B3LYP-D4_kJ_per_mol": 71.3}, "rates": [{"celsius": 25, "barrier_by_ωB97M-V_kJ_per_mol": 74.9, "log10_of_the_rate_per_second_with_1_mol_per_L_of_etchant": {"ωB97M-V": -0.3, "PBE0-D3(BJ)": -0.4, "r²SCAN-D4": 1.1, "LC-ωPBE-D3(BJ)": -0.6, "ωB97M-V in C-PCM": -2.1}, "log10_of_the_dilute_rate_constant_from_the_separate_reactants_by_ωB97M-V_L_per_mol_s": -0.3}, {"celsius": 80, "barrier_by_ωB97M-V_kJ_per_mol": 88.3, "log10_of_the_rate_per_second_with_1_mol_per_L_of_etchant": {"ωB97M-V": -0.2, "PBE0-D3(BJ)": -0.3, "r²SCAN-D4": 1.0, "LC-ωPBE-D3(BJ)": -0.4, "ωB97M-V in C-PCM": -1.7}}, {"celsius": 160, "barrier_by_ωB97M-V_kJ_per_mol": 108.0, "log10_of_the_rate_per_second_with_1_mol_per_L_of_etchant": {"ωB97M-V": -0.1, "PBE0-D3(BJ)": -0.1, "r²SCAN-D4": 0.9, "LC-ωPBE-D3(BJ)": -0.2, "ωB97M-V in C-PCM": -1.3}}], "another_path": {"mechanism": "associative: the centre takes a new group, and the bond breaks afterwards", "points": ["the reactants' complex", "saddle 1", "intermediate 1", {"point": "saddle 5", "what": "Between the two ends of its descents, Si6–O5 breaks, H25 moves from O10 to O16, H27 moves from O15 to O5, H31 moves from O16 to O17 and H32 moves from O17 to O11.", "unstable_mode_per_cm": "384i", "that_mode_mostly_changes": ["O10–H25", "O16–H25"], "free_energy_at_25_C_kJ_per_mol": {"ωB97M-V": 82.8, "PBE0-D3(BJ)": 75.4, "r²SCAN-D4": 66.0, "LC-ωPBE-D3(BJ)": 78.0, "ωB97M-V in C-PCM": 98.5}, "energy_without_thermal_terms_by_ωB97M-V_kJ_per_mol": 13.1, "centre": "Si6", "centre's_charge": 1.88, "centre's_neighbours": [{"atoms": "Si6–O5", "group": "OH(Ge), which leaves", "length_ang": 1.946, "bond_order": 0.38, "charge": -0.83, "hydrogen_bonds_accepted": 0}, {"atoms": "Si6–O7", "group": "OH", "length_ang": 1.668, "bond_order": 0.69, "charge": -0.88, "hydrogen_bonds_accepted": 1, "angle_from_the_leaving_atom": 87}, {"atoms": "Si6–O8", "group": "OH", "length_ang": 1.66, "bond_order": 0.73, "charge": -0.91, "hydrogen_bonds_accepted": 0, "angle_from_the_leaving_atom": 87}, {"atoms": "Si6–O9", "group": "OH", "length_ang": 1.647, "bond_order": 0.74, "charge": -0.92, "hydrogen_bonds_accepted": 0, "angle_from_the_leaving_atom": 91}, {"atoms": "Si6–O10", "group": "OH", "length_ang": 1.78, "bond_order": 0.51, "charge": -0.8, "hydrogen_bonds_accepted": 1, "angle_from_the_leaving_atom": 178}], "other_changing_bonds": [{"atoms": "O5–H27", "length_ang": 1.095, "bond_order": 0.54}, {"atoms": "O10–H25", "length_ang": 1.281, "bond_order": 0.35}, {"atoms": "O15–H27", "length_ang": 1.349, "bond_order": 0.29}, {"atoms": "O16–H25", "length_ang": 1.149, "bond_order": 0.48}, {"atoms": "O16–H31", "length_ang": 1.028, "bond_order": 0.65}, {"atoms": "O17–H31", "length_ang": 1.546, "bond_order": 0.18}]}, "the products' complex"], "barrier_at_25_C_kJ_per_mol": {"ωB97M-V": 82.8, "PBE0-D3(BJ)": 75.4, "r²SCAN-D4": 66.0, "LC-ωPBE-D3(BJ)": 78.0, "ωB97M-V in C-PCM": 98.5}}, "net_reaction": {"about": "That bond's reaction with the neutral reagent, between separate molecules in the continuum with no explicit water, each at 1 mol/L but for water, which is pure. Against eight measured equilibria, ωB97M-V's net reactions are 28 kJ/mol (109%) too favourable for the four in which HF replaces a borate's OH, and 6 (47%) off on average for the rest.", "smiles": "O + O[Si](O)(O)[O][Ge]([OH])([OH])[OH] >> O[Si](O)(O)O + [OH][Ge]([OH])([OH])[OH]", "free_energy_at_25_C_kJ_per_mol": {"ωB97M-V": -4.6, "PBE0-D3(BJ)": -4.3, "r²SCAN-D4": -5.4, "LC-ωPBE-D3(BJ)": -3.3, "CCSD(T)": -4.2, "ωB97M-V in C-PCM": 0.0}, "energy_without_thermal_terms_by_ωB97M-V_kJ_per_mol": 15.2}, "other_saddles_or_held_points": {"about": "These are the structures' own B3LYP-D4 energies, with no thermal terms, above the reactants' complex. None is on the paths above.", "list": [{"between": ["intermediate 2", "a side reaction's product"], "is_a_saddle": true, "energy_kJ_per_mol": 77.5, "changing_bonds_ang": ["Ge–O 2.29", "O–H 1.19", "O–H 1.21"]}, {"between": ["intermediate 3", "intermediate 1"], "is_a_saddle": true, "energy_kJ_per_mol": 97.4, "changing_bonds_ang": ["O–H 1.17", "O–H 1.41", "O–H 1.25", "O–H 1.07"]}]}, "starts_in_the_search": 9279, "series": ["Si(OH)₃ bound to a glass's dopant through O, in which what changes is the group that leaves", "Si(OH)₃–OGe(OH)₃ with each etchant"], "structures_ang": {"the separate cluster": ["O -1.145 -2.128 1.413", "Si -1.057 -1.070 0.176", "O -1.790 -1.889 -1.027", "O -1.764 0.378 0.505", "O 0.479 -0.674 -0.190", "Ge 1.446 0.813 -0.302", "O 2.186 0.956 -1.899", "O 0.400 2.188 0.100", "O 2.875 0.705 0.730", "H -0.761 -1.883 2.269", "H -1.854 -1.479 -1.903", "H -2.700 0.430 0.749", "H 1.532 1.091 -2.604", "H -0.502 1.864 0.307", "H 2.654 0.698 1.676"], "the reactants' complex": ["O -0.638 0.197 2.315", "Ge 0.054 1.753 1.811", "O 1.816 1.743 1.938", "O -0.616 3.059 2.791", "O -0.486 2.172 0.185", "Si -0.780 1.645 -1.328", "O -2.016 0.571 -1.321", "O 0.526 0.978 -2.040", "O -1.111 2.932 -2.281", "O -1.721 -2.637 0.387", "O 2.577 -3.020 0.155", "P 1.682 -1.695 0.050", "O 1.219 -1.488 -1.369", "O 2.639 -0.500 0.475", "O 0.624 -1.867 1.115", "O 3.193 1.248 -1.357", "O -2.923 -0.426 1.046", "O -1.348 -2.085 -2.056", "H -0.137 -0.567 1.916", "H 2.178 0.919 1.540", "H -0.383 2.983 3.731", "H -2.309 -1.871 0.694", "H 0.748 0.028 -1.824", "H -1.811 3.544 -2.007", "H -0.782 -2.401 0.726", "H -1.642 -2.503 -0.646", "H 3.285 -3.078 -0.510", "H 2.276 1.402 -1.677", "H -2.431 0.297 -0.466", "H 3.458 2.076 -0.925", "H 2.914 0.138 -0.272", "H -2.219 -0.104 1.666", "H -3.778 -0.312 1.489", "H -0.373 -1.970 -1.936", "H -1.683 -1.162 -2.015"], "saddle 1": ["O -2.716 0.476 1.057", "Ge -1.024 0.656 1.529", "O -0.377 -0.800 2.336", "O -0.851 1.973 2.677", "O 0.020 0.930 0.138", "Si 0.105 1.411 -1.410", "O 1.549 0.914 -2.091", "O -1.248 1.515 -2.350", "O 0.435 3.053 -1.144", "O -2.690 -1.585 -0.703", "O 3.659 -2.688 0.647", "P 2.441 -1.727 0.343", "O 3.081 -0.573 -0.506", "O 2.133 -1.209 1.781", "O 1.285 -2.369 -0.344", "O -0.166 4.175 1.282", "O -0.328 -0.758 -1.891", "O -1.037 -3.000 0.926", "H -2.827 -0.253 0.393", "H -0.743 -1.639 1.943", "H -0.620 2.823 2.205", "H 2.155 1.647 -2.291", "H -1.609 2.410 -2.432", "H 0.440 3.651 -1.905", "H -2.238 -2.264 -0.146", "H -3.453 -2.021 -1.112", "H 4.098 -3.056 -0.141", "H 2.475 -0.052 -1.116", "H 1.157 -1.030 2.009", "H -0.915 4.776 1.151", "H 0.036 3.814 0.383", "H 0.264 -1.363 -1.388", "H -1.232 -1.006 -1.591", "H -0.166 -2.938 0.462", "H -1.091 -3.893 1.297"], "intermediate 1": ["O -2.701 0.464 1.119", "Ge -1.003 0.650 1.572", "O -0.359 -0.807 2.386", "O -0.828 1.975 2.714", "O 0.033 0.926 0.184", "Si 0.067 1.275 -1.419", "O 1.564 0.880 -2.092", "O -1.314 1.473 -2.326", "O 0.402 2.953 -1.180", "O -2.619 -1.520 -0.754", "O 3.613 -2.720 0.606", "P 2.431 -1.706 0.339", "O 3.098 -0.541 -0.472", "O 2.138 -1.234 1.795", "O 1.253 -2.283 -0.372", "O -0.183 4.122 1.205", "O -0.310 -0.636 -1.806", "O -1.052 -2.970 0.917", "H -2.810 -0.231 0.422", "H -0.733 -1.640 1.990", "H -0.606 2.814 2.218", "H 2.129 1.658 -2.218", "H -1.621 2.390 -2.375", "H 0.403 3.525 -1.961", "H -2.207 -2.220 -0.189", "H -3.347 -1.939 -1.238", "H 4.057 -3.056 -0.193", "H 2.505 -0.033 -1.112", "H 1.166 -1.046 2.037", "H -0.937 4.714 1.064", "H 0.007 3.727 0.313", "H 0.293 -1.267 -1.331", "H -1.225 -0.919 -1.538", "H -0.186 -2.899 0.449", "H -1.117 -3.880 1.245"], "saddle 2": ["O -0.514 -0.637 3.687", "Ge -1.676 0.218 2.615", "O -3.342 -0.135 3.100", "O -1.602 1.973 2.860", "O -1.214 -0.344 1.020", "Si -1.486 0.473 -0.559", "O -0.092 1.395 -0.257", "O -2.979 0.994 -0.018", "O -1.315 -1.020 -1.334", "O -1.625 1.288 -2.135", "O 2.061 -0.948 3.049", "P 2.186 -0.744 1.488", "O 1.039 -1.572 0.804", "O 1.882 0.772 1.227", "O 3.522 -1.182 1.017", "O 0.416 1.087 -3.641", "O 3.417 -1.284 -1.762", "O 0.982 -1.142 -2.876", "H -0.693 -0.490 4.631", "H -3.574 -1.071 2.980", "H -0.742 2.344 2.603", "H 0.157 2.026 -0.949", "H -3.434 1.618 -0.601", "H -1.347 -1.780 -0.735", "H -0.450 1.231 -3.084", "H -2.386 1.004 -2.663", "H 1.124 -0.808 3.379", "H 0.110 -1.172 0.930", "H 1.087 1.013 0.625", "H 0.755 0.035 -3.342", "H 0.167 1.089 -4.581", "H 3.964 -0.554 -2.092", "H 3.509 -1.247 -0.780", "H 0.243 -1.252 -2.229", "H 1.849 -1.178 -2.379"], "intermediate 2": ["O -0.871 1.918 2.626", "Ge -0.814 0.368 1.760", "O 0.357 -0.639 2.662", "O -2.356 -0.532 1.856", "O -0.127 0.396 0.146", "Si -0.643 1.606 -1.080", "O -1.070 2.803 -2.261", "O -2.008 1.843 -0.110", "O -0.629 0.324 -2.197", "O 0.803 2.436 -0.762", "O 2.958 -0.277 2.212", "P 3.220 0.276 0.753", "O 2.217 -0.465 -0.213", "O 2.768 1.782 0.763", "O 4.635 0.070 0.383", "O -0.742 -2.186 -1.772", "O -2.339 -2.703 0.160", "O 1.581 -3.008 -1.027", "H -1.405 2.562 2.130", "H 0.117 -0.785 3.591", "H -3.109 0.022 1.587", "H -1.929 2.684 -2.690", "H -2.576 2.590 -0.345", "H -0.790 0.579 -3.117", "H -1.396 -2.373 -0.999", "H 0.947 3.220 -1.313", "H 1.990 -0.386 2.447", "H 1.230 -0.175 -0.082", "H 1.990 2.045 0.154", "H 2.126 -3.324 -1.765", "H -0.687 -1.169 -1.921", "H -2.397 -1.935 0.780", "H -3.246 -2.864 -0.143", "H 0.184 -2.526 -1.496", "H 2.007 -2.177 -0.719"], "saddle 3": ["O -1.178 2.518 2.630", "Ge -1.546 0.798 2.379", "O -0.432 -0.045 3.499", "O -3.177 0.306 2.872", "O -1.041 0.135 0.810", "Si -1.571 0.997 -0.761", "O -1.911 -0.515 -1.420", "O -2.705 1.729 0.249", "O -1.995 1.838 -2.194", "O 0.008 1.599 -0.826", "O 2.136 -0.229 2.773", "P 2.252 -0.304 1.198", "O 1.022 -1.114 0.680", "O 2.073 1.170 0.668", "O 3.571 -0.883 0.833", "O -0.140 -1.351 -3.294", "O 3.843 -1.867 -1.667", "O 1.367 -2.446 -1.561", "H -1.688 3.074 2.017", "H -0.572 0.177 4.434", "H -3.844 0.655 2.258", "H -1.873 -1.246 -0.785", "H -3.216 2.456 -0.133", "H -2.840 1.580 -2.587", "H -0.543 -1.983 -3.911", "H 0.200 2.120 -1.620", "H 1.198 -0.113 3.106", "H 0.003 -0.549 0.760", "H 1.258 1.346 0.086", "H 2.365 -2.227 -1.727", "H -0.878 -1.033 -2.712", "H 3.855 -1.450 -0.764", "H 4.067 -1.154 -2.286", "H 0.784 -2.021 -2.304", "H 1.150 -1.970 -0.699"], "intermediate 3": ["O -1.093 2.483 2.565", "Ge -1.539 0.777 2.407", "O -0.421 -0.090 3.493", "O -3.177 0.348 2.911", "O -1.124 0.057 0.812", "Si -1.680 1.038 -0.844", "O -2.002 -0.468 -1.485", "O -2.752 1.683 0.268", "O -2.119 1.927 -2.216", "O -0.098 1.587 -0.839", "O 2.185 -0.220 2.739", "P 2.284 -0.309 1.152", "O 1.114 -1.161 0.652", "O 2.052 1.176 0.632", "O 3.661 -0.771 0.803", "O -0.077 -1.308 -3.267", "O 3.928 -1.980 -1.597", "O 1.409 -2.457 -1.510", "H -1.627 3.045 1.979", "H -0.526 0.150 4.428", "H -3.837 0.723 2.302", "H -1.988 -1.206 -0.857", "H -3.284 2.434 -0.032", "H -2.967 1.697 -2.620", "H -0.441 -1.921 -3.925", "H 0.128 2.137 -1.605", "H 1.250 -0.133 3.068", "H -0.249 -0.477 0.765", "H 1.213 1.320 0.100", "H 2.407 -2.292 -1.686", "H -0.847 -1.006 -2.728", "H 3.926 -1.491 -0.729", "H 4.211 -1.332 -2.260", "H 0.849 -2.015 -2.248", "H 1.230 -1.944 -0.631"], "saddle 4": ["O -0.639 2.280 2.488", "Ge -1.625 0.813 2.456", "O -0.957 -0.225 3.747", "O -3.312 1.209 2.769", "O -1.478 -0.095 0.924", "Si -1.618 0.930 -1.038", "O -0.015 1.249 -0.684", "O -2.679 1.832 -0.148", "O -2.062 -0.580 -1.514", "O -1.700 1.569 -2.597", "O 1.616 -1.057 3.048", "P 1.838 -0.902 1.478", "O 0.682 -1.560 0.729", "O 1.713 0.672 1.223", "O 3.215 -1.393 1.169", "O 0.326 -0.193 -3.625", "O 3.618 -1.797 -1.468", "O 1.098 -1.895 -1.795", "H 0.290 2.074 2.271", "H -1.476 -1.032 3.901", "H -3.719 1.562 1.958", "H 0.499 1.577 -1.438", "H -3.110 2.569 -0.606", "H -2.197 -1.230 -0.810", "H -0.391 0.452 -3.437", "H -1.468 2.502 -2.713", "H 0.719 -0.776 3.362", "H -0.683 -0.719 0.901", "H 1.065 0.898 0.491", "H 2.132 -1.876 -1.774", "H 1.077 0.344 -3.921", "H 3.579 -1.675 -0.480", "H 4.068 -2.644 -1.614", "H 0.765 -1.176 -2.432", "H 0.826 -1.707 -0.824"], "the products' complex": ["O 1.269 -1.894 -1.008", "Ge 0.788 -0.438 -1.896", "O 0.824 -0.824 -3.621", "O -0.834 0.108 -1.411", "O 2.017 0.784 -1.516", "Si 1.286 0.490 2.070", "O -0.174 1.219 1.902", "O 1.653 0.657 3.651", "O 2.447 1.166 1.156", "O 1.320 3.379 -1.938", "O -2.764 -1.104 -0.172", "P -2.667 -1.460 1.357", "O -2.423 -0.149 2.192", "O -1.333 -2.288 1.545", "O -3.899 -2.141 1.806", "O -0.591 -3.813 -0.368", "O -0.723 2.556 -0.330", "O 1.153 -1.089 1.628", "H 1.372 -1.679 -0.048", "H -0.048 -1.077 -3.966", "H -0.843 1.038 -1.051", "H -0.343 1.783 1.096", "H 2.378 0.134 4.025", "H 2.385 1.032 0.177", "H 1.986 4.016 -1.631", "H 1.075 3.672 -2.830", "H -1.961 -0.676 -0.614", "H -1.564 0.353 2.055", "H -1.103 -2.946 0.786", "H 0.063 -3.196 -0.776", "H -1.280 -3.944 -1.038", "H -1.496 3.142 -0.337", "H -0.019 3.002 -0.860", "H 0.278 -1.526 1.742", "H 1.770 1.710 -1.775"], "saddle 5": ["O -0.243 -3.482 1.512", "Ge 0.939 -2.371 0.847", "O 2.465 -2.580 1.709", "O 1.228 -2.554 -0.913", "O 0.334 -0.692 1.011", "Si -1.444 0.041 1.299", "O -1.780 -1.348 2.161", "O -0.707 1.303 2.087", "O -1.726 0.056 -0.324", "O -3.049 0.777 1.530", "O 0.714 2.196 -2.288", "P 1.372 0.948 -1.801", "O 2.705 0.707 -2.624", "O 0.396 -0.282 -2.165", "O 1.683 0.856 -0.313", "O -3.410 2.578 -0.059", "O -1.124 3.507 -0.791", "O 3.735 -1.606 -1.868", "H -0.994 -2.927 1.840", "H 3.225 -2.233 1.211", "H 1.024 -3.438 -1.264", "H -2.701 -1.447 2.443", "H 0.242 1.213 2.252", "H -1.018 -0.182 -0.950", "H -3.268 1.743 0.717", "H -3.248 1.078 2.430", "H 0.958 0.006 0.443", "H 3.179 -0.140 -2.350", "H 0.710 -1.164 -1.832", "H -3.880 3.322 0.356", "H -2.493 2.929 -0.363", "H -0.481 2.975 -1.332", "H -0.630 3.766 0.002", "H 2.932 -2.025 -1.489", "H 4.354 -1.530 -1.125"]}, "run_times": ["search by a learned potential (OrbMol-v2) plus a model of solvation (35 atoms): 761 s on 32 vCPUs (AMD EPYC).", "convergence of saddles, with the descents to their ends, by B3LYP-D4 in C-PCM water, in PySCF, 7 runs (35 atoms): 1,123 to 2,461 s each on 16 vCPUs (AMD EPYC, Intel Xeon).", "relaxation of the lowest candidates by B3LYP-D4 in C-PCM water, in PySCF, 8 runs (35 atoms): 120 to 1,676 s each on 16 vCPUs (AMD EPYC, Intel Xeon).", "vibrations by B3LYP-D4 in C-PCM water, in PySCF, 20 runs (35 atoms): 957 to 1,815 s each on 32 vCPUs (AMD EPYC, Intel Xeon).", "def2-TZVPD single points in PySCF, in four functionals in SMD water, and in ωB97M-V also in C-PCM and a vacuum, 14 runs (35 atoms): 694 to 1,424 s each on 16 vCPUs (AMD EPYC, Intel Xeon).", "search by a learned potential (OrbMol-v2) plus a model of solvation, 3 runs (15 to 20 atoms): 124 to 636 s each on 16 vCPUs (AMD EPYC, Intel Xeon).", "relaxation of the lowest candidates by B3LYP-D4 in C-PCM water, in PySCF, 3 runs (15 to 20 atoms): 146 to 271 s each on 8 vCPUs (AMD EPYC).", "vibrations by B3LYP-D4 in C-PCM water, in PySCF, 3 runs (15 to 20 atoms): 193 to 352 s each on 16 vCPUs (AMD EPYC, Intel Xeon).", "def2-TZVPD single points in PySCF, in four functionals in SMD water, and in ωB97M-V also in C-PCM and a vacuum, 6 runs (3 to 20 atoms): 18 to 464 s each on 4 vCPUs (AMD EPYC, Intel Xeon).", "search by a learned potential (OrbMol-v2) plus a model of solvation, 3 runs (3 to 9 atoms): 10 to 208 s each on 4 vCPUs (AMD EPYC, Intel Xeon).", "relaxation of the lowest candidates by B3LYP-D4 in C-PCM water, in PySCF, 3 runs (3 to 9 atoms): 17 to 86 s each on 4 vCPUs (AMD EPYC, Intel Xeon).", "vibrations by B3LYP-D4 in C-PCM water, in PySCF, 3 runs (3 to 9 atoms): 7 to 126 s each on 4 vCPUs (AMD EPYC)."]}